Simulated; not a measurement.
{"formula": "Hg3ZrSe2Cl6", "space_group": "P2_1/c", "property": "Bader charges", "method": {"name": "r²SCAN+rVV10, with Bader's analysis of the density", "program": "our DFT code", "known_error": "In our tests on over 100 crystals, our DFT code's and VASP's mean charges of an element differed by 0.01 e in the median, and by about 0.3 e at most, in perchlorates, where our DFT code's match a calculation with all the electrons."}, "notes": ["A Bader charge is not an oxidation state: in a salt it's usually smaller, and in an alloy it also counts how the atoms share the space.", "Our own script averages the atoms' charges, and gives any maximum of the density on a bond between two like atoms of a non-metal or metalloid to those atoms.", "The values leave out spin–orbit coupling.", "The remaining notes are on the crystal's structure and ground state.", "The gap of a halide in r²SCAN+rVV10 is typically 25 to 35% too narrow, by our tests."], "values": {"mean_charges_e": {"Hg": 0.58, "Zr": 2.45, "Se": -0.12, "Cl": -0.66}, "mean_basin_volumes_Å3": {"Hg": 24.4, "Zr": 11.7, "Se": 27.8, "Cl": 29.9}}, "structure": {"cell": {"a": 6.549, "b": 7.509, "c": 13.154, "beta": 92.37}, "sites": [["Hg", "2a", 0, 0, 0], ["Hg", "4e", 0.0039, 0.1984, 0.264], ["Zr", "2d", 0.5, 0, 0.5], ["Se", "4e", 0.1885, 0.5394, 0.6699], ["Cl", "4e", 0.1784, 0.6468, 0.9411], ["Cl", "4e", 0.3508, 0.0564, 0.6666], ["Cl", "4e", 0.3637, 0.2148, 0.9319]], "relaxed_in": "r²SCAN+rVV10", "starting_structure": "a measured one from the Crystallography Open Database"}, "ground_state": {"method": "r²SCAN+rVV10", "program": "our DFT code", "energy_above_hull_meV_per_atom": 0, "magnetic_order": "none"}, "run_times": {"this_property": ["Our DFT code, r²SCAN+rVV10 single point with Bader charges (24 atoms, 64 k-points): 29 s on 16 vCPUs (AMD EPYC)."]}}